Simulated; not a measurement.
{"formula": "Cu3VS4", "space_group": "P-43m", "property": "point defect", "of": {"defect": "Cl on S's site"}, "method": {"name": "r²SCAN supercell at one k-point, searched from several starting structures in PBEsol, corrected for its size, and set against HSE06's band edges", "program": "VASP 6.6.1, with our DFT code for the band edges and the permittivity, and pydefect 0.10.1 for the correction", "known_error": "Twenty donors' levels were 0.15 eV from measured ones on average, but the seven deeper than 0.1 eV were 0.4 off and the worst 1.4; formation energies were 0.5 eV off for Schottky and Frenkel pairs, nearly all in halides, and a like calculation of neutral oxygen vacancies was 0.8 eV off."}, "notes": ["Charges from +1 to −1 were calculated, in a supercell of 64 atoms whose images lie 10.8 Å apart. There, at one mean-value k-point, away from Γ, VASP relaxed nine defect structures with PBEsol, and then, with r²SCAN, the best at each charge that the defect held. A relaxation stops, often at its first step in the second functional, once it is predicted to gain under 4 meV more in the first or 8 meV in the second, and that gain is counted. One that runs out of steps may have up to 50 meV left. The size correction (after Kumagai and Oba) uses a static permittivity of 7.2.", "Cl₂ is taken as no richer than at 1000 K and 1 bar, and all else is at 0 K.", "Each charge's spin was chosen in PBEsol, at a k-point that splits degenerate levels, so a higher one may be the true one. Only the nearest neighbours are listed, so longer bonds may be left out.", "The remaining notes are on the crystal's structure and ground state.", "r²SCAN puts Cu's and Ag's filled d levels too high, so such a compound's gap is typically 0.6 to 1.1 eV too narrow, and can close."], "structure": {"cell": {"a": 5.375}, "sites": [["Cu", "3c", 0, 0.5, 0.5], ["V", "1b", 0.5, 0.5, 0.5], ["S", "4e", 0.2632, 0.2632, 0.2632]], "relaxed_in": "r²SCAN", "starting_structure": "a measured one from the Crystallography Open Database"}, "values": {"host_band_gap_eV": 2.04, "stable_charges": [1, 0, -1], "transition_levels": [{"charges": "+1/0", "above_valence_band_eV": 0.88, "below_conduction_band_eV": 1.15}, {"charges": "0/-1", "above_valence_band_eV": 1.75, "below_conduction_band_eV": 0.29}], "formation_energy_with_fermi_level_at_valence_band_top_eV": {"+1": 0.21, "0": 1.09, "-1": 2.84}, "formation_energy_with_fermi_level_in_mid_gap_eV": 1.09, "growth_for_these_energies": {"favours_the_defect": "most", "chemical_potentials_from_elements_at_0_K_eV": {"Cl": -1.21, "S": -0.71}, "in_equilibrium_with": ["elemental Cu", "solid Cu₃Cl₄ from OQMD", "solid VCl₃ (structure by analogy)"]}, "unpaired_electrons": {"+1": 0, "0": 1, "-1": 2}, "capture_of_a_carrier": {"charge_before": 1, "captures": "electron", "zero_phonon_line_eV": 1.15, "relaxation_energy_eV": 0.11, "mean_phonon_energy_meV": 36, "huang_rhys_factor": 2.9, "classical_barrier_to_nonradiative_capture_eV": 2.56, "emission_peak_if_radiative_eV": 1.04, "emission_width_at_300_K_eV": 0.19}}, "ground_state": {"method": "r²SCAN", "program": "our DFT code", "energy_above_hull_meV_per_atom": 0, "magnetic_order": "none"}, "notes_on_the_results": {"notes": ["Aligned by the mean electrostatic potential, HSE06's valence-band top lies 0.58 eV below r²SCAN's, and its conduction-band bottom 0.26 eV above r²SCAN's, whose gap is 1.20 eV with the supercell's settings. Unless it is said below, a deep level stays put while those edges move, so its depth changes by that edge's shift.", "At a charge of +1, it has 1 V at 2.25 Å and 3 Cu at 2.48 Å, where S had 1 V at 2.20 Å and 3 Cu at 2.29 Å. At a charge of 0, with one unpaired electron and 81% of the atoms' spin on one V, it has 1 V at 2.30 Å and 3 Cu at 2.53 to 2.60 Å, where S had 1 V at 2.20 Å and 3 Cu at 2.29 Å. At a charge of −1, with two unpaired electrons and 85% of the atoms' spin on one V, it has 1 V at 2.35 Å and 3 Cu at 2.62 Å, where S had 1 V at 2.20 Å and 3 Cu at 2.29 Å.", "At a charge of +1 the defect can capture an electron from the conduction-band bottom, which frees 1.15 eV. The atoms then move, by 1.4 amu^½ Å in mass-weighted distance, and give 0.11 eV to phonons, so the emission peaks at 1.04 eV. By the forces that set off that motion, the phonons' mean energy is 36 meV, and so the Huang–Rhys factor is 2.9. That makes the band 0.15 eV wide at half its height in the cold, and 0.19 eV at 300 K. The two states' parabolas cross 2.6 eV up, which is the classical barrier to capture without light. Any error in HSE06's gap passes into these energies. Stiff modes rule the phonons' mean energy, so the Huang–Rhys factor is a lower bound. In our tests in GaN, this method's emission peaks were 0.15 to 0.9 eV too low."]}, "run_times": {"this_property": ["Our DFT code, r²SCAN single point (8 atoms, 54 k-points): 7 s on 4 vCPUs (AMD EPYC).", "Our DFT code, HSE06 single point with band energies (8 atoms, 5×5×5 k-mesh, bands at 4 k-points): 64 s on 16 vCPUs (AMD EPYC).", "Our DFT code, r²SCAN single point with band energies (8 atoms, 128 k-points, bands at 4 k-points): 7 s on 4 vCPUs (AMD EPYC).", "Our DFT code, r²SCAN DFPT Γ-point phonons, permittivity and Born charges with their ground state (8 atoms, 5×5×5 k-mesh, further k-points of its own for the field's response): 19 s on 16 vCPUs (AMD EPYC).", "pydefect, finite-size charge corrections, 10 runs: 2 to 4 s each on 4 vCPUs, summing to 30 s.", "Its runs, timed or not, include those on the perfect crystal, and any on an element, but not those behind its hull of competing phases."]}}